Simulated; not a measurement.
{"formula": "TaOBr2Cl", "space_group": "C2/m", "property": "effective masses", "method": {"name": "r²SCAN+rVV10 without spin–orbit coupling or phonons, as the bare bands' conductivity masses, averaged over each edge's carriers at 300 K", "program": "The DFT code and BoltzTraP2 26.3.1"}, "notes": ["A carrier's mass is the harmonic mean over directions.", "The distance to the next band is the least at one k-point, among the states within 0.1 eV of the edge.", "Spin–orbit coupling on its heavy atoms can change the masses markedly.", "Coordinates of k are in the reciprocal axes of the conventional cell.", "The remaining notes are on the crystal's structure and ground state.", "The gap of a halide in r²SCAN+rVV10 is typically 25 to 35% too narrow, by our tests."], "caution": "Some of these results are doubtful; see the notes after them.", "structure": {"cell": {"a": 12.992, "b": 3.805, "c": 11.246, "beta": 117.29}, "sites": [["Ta", "4i", 0.1217, 0, 0.1972], ["O", "4i", 0.3916, 0, 0.8225], ["Br", "4i", 0.1106, 0, 0.9515], ["Br", "4i", 0.0993, 0, 0.4001], ["Cl", "4i", 0.3186, 0, 0.2861]], "relaxed_in": "r²SCAN+rVV10", "starting_structure": "a calculated one from the Open Quantum Materials Database"}, "values": {"electron_mass_mₑ": 3.2, "electron_masses_by_direction_mₑ": {"along b": 1.5, "at 6° from the normal to the ab plane": 5.2, "at 6° from a": 15}, "electron_density_of_states_mass_mₑ": 4.7, "effective_density_of_conduction_states_at_300_K_per_cm3": 2.6e+20, "conduction_bottom_at": "Γ", "distance_to_the_next_conduction_band_eV": 0.01, "hole_mass_mₑ": 2.5, "hole_masses_by_direction_mₑ": {"along b": 0.91, "at 9° from a": 11, "at 9° from the normal to the ab plane": 46}, "hole_density_of_states_mass_mₑ": 4.3, "effective_density_of_valence_states_at_300_K_per_cm3": 2.2e+20, "valence_top_at": "zone-boundary point k = (1, 0, 0)", "distance_to_the_next_valence_band_eV": 0.08}, "ground_state": {"method": "r²SCAN+rVV10", "program": "dft", "energy_above_hull_meV_per_atom": 2, "magnetic_order": "none"}, "notes_on_the_results": {"notes": ["With spin–orbit coupling the valence top is at Γ, so the holes' masses may differ from these."], "on_the_method": {"known_error": "We have no test on bands as narrow as its electrons', whose masses depend strongly on the functional, and whose real carriers often hop as small polarons, while in our tests the holes' masses of nine semiconductors were 13% off HSE06's."}}, "run_times": {"this_property": ["r²SCAN+rVV10 single point with band energies, 5 runs (10 atoms, 36 k-points): from 9 s (bands at 266 k-points) to 33 s (bands at 280 k-points) on 16 vCPUs (Intel Xeon), summing to 81 s.", "r²SCAN+rVV10 single point with band energies (10 atoms, 36 k-points, bands at 22 k-points): 11 s on 4 vCPUs (Intel Xeon).", "BoltzTraP2, band interpolation and Boltzmann transport (10 atoms, 9 bands, 600 irreducible k-points): 30 s on 4 vCPUs (Intel Xeon).", "Together these used 24 vCPU-minutes."]}}